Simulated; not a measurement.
{"formula": "YMg2Sn2", "space_group": "Cmcm", "property": "plasma frequency and Fermi velocity", "method": {"name": "r²SCAN", "program": "The DFT code and BoltzTraP2 26.3.1", "known_error": "In our tests on 28 metals, its plasma frequencies missed the measured ones by 13% in the median and were mostly too high, most of all in the magnets Fe and FeSn, at 1.7 and 2.6 times the measured."}, "notes": ["BoltzTraP2 interpolated the bands from 1023 irreducible k-points. The sums over the Fermi surface are at 300 K, without spin–orbit coupling. The plasma frequency is Drude's, unscreened. All electrons are taken to have one mean free path λ, which isn't calculated. Correlations that make electrons heavier are left out."], "values": {"plasma_frequency_eV": 4.34, "rms_fermi_velocity_1e5_m_per_s": 7.87, "resistivity_times_mean_free_path_1e-16_ohm_m2": 21.5, "lowest_plasma_frequency_eV": 3.45, "highest_plasma_frequency_eV": 4.86, "resistivity_times_mean_free_path_along_best_axis_1e-16_ohm_m2": 18.0, "resistivity_times_mean_free_path_along_worst_axis_1e-16_ohm_m2": 30.7}, "structure": {"cell": {"a": 4.425, "b": 24.997, "c": 4.422}, "sites": [["Y", "4c", 0, 0.1526, 0.25], ["Mg", "4c", 0, 0.5459, 0.25], ["Mg", "4c", 0, 0.9549, 0.25], ["Sn", "4c", 0, 0.3746, 0.25], ["Sn", "4c", 0, 0.7495, 0.25]], "relaxed_in": "r²SCAN", "starting_structure": "a calculated one from the Alexandria database"}, "ground_state": {"method": "r²SCAN", "program": "dft", "energy_above_hull_meV_per_atom": 81, "magnetic_order": "none"}, "notes_on_the_results": {"notes": ["The plasma frequency is 4.86 eV along c, 4.58 along a and 3.45 along b, with a root mean square of 4.34. On their own k-mesh, these sums have 0.28 states per eV and atom at the Fermi level.", "The resistivity times λ is 18.0 × 10⁻¹⁶ Ω m² along c, 19.5 along a and 30.7 along b, with a harmonic mean of 21.5."]}, "run_times": {"this_property": ["r²SCAN single point with band energies, 7 runs (10 atoms, 243 k-points): from 7 s (bands at 162 k-points) to 42 s (bands at 1,023 k-points) on 16 vCPUs, summing to 2.0 min.", "BoltzTraP2, band interpolation and Boltzmann transport, 4 runs (10 atoms, 6 bands): from 4 s (70 irreducible k-points) to 10 s (1,023 irreducible k-points) on 4 vCPUs (Intel Xeon), summing to 25 s.", "Together these used 34 vCPU-minutes."]}}